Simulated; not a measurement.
{"formula": "SrNbRuAs2", "space_group": "I-4m2", "property": "Bader charges", "method": {"name": "r²SCAN, with Bader's analysis of the density", "program": "our DFT code", "known_error": "In our tests on over 100 crystals, our DFT code's and VASP's mean charges of an element differed by 0.01 e in the median, and by about 0.3 e at most, in perchlorates, where our DFT code's match a calculation with all the electrons."}, "notes": ["A Bader charge is not an oxidation state: in a salt it's usually smaller, and in an alloy it also counts how the atoms share the space.", "Our own script averages the atoms' charges, and gives any maximum of the density on a bond between two like atoms of a non-metal or metalloid to those atoms.", "Electrons between the atoms, as in an electride, count as an atom's unless the density has a maximum there."], "values": {"mean_charges_e": {"Sr": 1.45, "Nb": 1.24, "Ru": -0.48, "As": -1.11}, "mean_basin_volumes_Å3": {"Sr": 19.4, "Nb": 14.8, "Ru": 20.2, "As": 25.9}}, "structure": {"cell": {"a": 3.981, "c": 13.396}, "sites": [["Sr", "2a", 0, 0, 0], ["Nb", "2c", 0, 0.5, 0.25], ["Ru", "2d", 0, 0.5, 0.75], ["As", "4e", 0, 0, 0.3705]], "relaxed_in": "r²SCAN", "starting_structure": "a calculated one from the Alexandria database"}, "ground_state": {"method": "r²SCAN", "program": "our DFT code", "energy_above_hull_meV_per_atom": 108, "magnetic_order": "none"}, "run_times": {"this_property": ["Our DFT code, r²SCAN single point with Bader charges (5 atoms, 972 k-points): 21 s on 4 vCPUs (Intel Xeon)."]}}